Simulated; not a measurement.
{"formula": "KH4F5", "space_group": "I4_1/a", "property": "point defect", "of": {"defect": "Ca on K's site"}, "method": {"name": "r²SCAN supercell at one k-point, searched from several starting structures in PBEsol, corrected for its size, and set against HSE06's band edges", "program": "VASP 6.6.1, with our DFT code for the band edges and the permittivity, and pydefect 0.10.1 for the correction"}, "notes": ["Charges from +1 to −1 were calculated, in a supercell of 100 atoms whose images lie 11.7 Å apart. There, at one mean-value k-point, away from Γ, VASP relaxed ten defect structures with PBEsol, and then, with r²SCAN, the best at each charge that the defect held. A relaxation stops, often at its first step in the second functional, once it is predicted to gain under 4 meV more in the first or 8 meV in the second, and that gain is counted. One that runs out of steps may have up to 50 meV left. The size correction (after Kumagai and Oba) uses a static permittivity of 3.5 to 3.9 by axis.", "Only the nearest neighbours are listed, so longer bonds may be left out.", "The remaining notes are on the crystal's structure and ground state.", "The gap of a halide in r²SCAN is typically 25 to 35% too narrow, by our tests."], "caution": "Some of these results are doubtful; see the notes after them.", "structure": {"origin_choice": 2, "cell": {"a": 6.215, "c": 12.791}, "sites": [["K", "4a", 0, 0.25, 0.125], ["H", "16f", 0.1218, 0.0961, 0.6885], ["F", "4b", 0, 0.25, 0.625], ["F", "16f", 0.2045, 0.4927, 0.2714]], "relaxed_in": "r²SCAN", "starting_structure": "a measured one from the Crystallography Open Database"}, "values": {"stable_charges": null, "transition_levels": null, "formation_energy_with_fermi_level_at_valence_band_top_eV": null, "formation_energy_with_fermi_level_in_mid_gap_eV": null}, "ground_state": {"method": "r²SCAN", "program": "our DFT code", "energy_above_hull_meV_per_atom": 0, "magnetic_order": "none"}, "notes_on_the_results": {"notes": ["The band edges are HSE06's, by our DFT code, 9.9 eV apart. Aligned by the mean electrostatic potential, HSE06's valence-band top lies 1.17 eV below r²SCAN's, and its conduction-band bottom 0.29 eV above r²SCAN's, whose gap is 8.48 eV with the supercell's settings. Unless it is said below, a deep level stays put while those edges move, so its depth changes by that edge's shift.", "The defect's levels aren't settled, since at a charge of −1 the whole cell rearranged. Started from the same rearrangement, the perfect supercell gains nothing that matters in PBEsol, so the rearrangement is the defect's own, and reaches too far for this cell.", "The study goes on without counting those runs of the defect, so none of the numbers below is settled. That leaves no calculated state at a charge of −1, though one there may be stable. It may lie far lower, so any formation energy below may be far too high, and any charge beyond those that were calculated is a guess. As the Fermi level rises through the gap, the defect's charge goes from +1 to 0. (+1/0) isn't settled: at a charge of 0, no state was found that holds its electron, but with a calculated band mass of 0.64 free-electron masses that would be bound too tightly for a hydrogen-like model. It isn't known whether the defect can turn negative.", "At a charge of +1, it has 8 F at 2.37 to 2.42 Å and 8 H at 3.09 to 3.12 Å, where K had 8 F at 2.72 Å and 8 H at 3.29 Å.", "Formation energy, not settled: 0.07 eV with the Fermi level in mid-gap (−4.91 eV at the valence-band top and 4.79 eV or less at the conduction-band bottom), under the conditions of growth that favour the defect most, with chemical potentials, counted from the elements at 0 K, of −7.83 eV for Ca and −4.27 eV for K, in equilibrium with H₂ gas at 1000 K and 1 bar, solid HF from our own calculations and solid Ca(HF₂)₂ from the Materials Project. Where the energy is below zero, the defect would form until it had moved the Fermi level.", "At a charge of −1 at least one starting structure didn't settle, or rearranged the whole cell, and is left out. At a charge of −1 the extra electrons spread widely from each of the search's usual starting structures that settled in PBEsol, whose conduction band lies too low. So four distorted starting structures were relaxed again at a k-point where that band lies 0.70 eV higher. The lowest structure that kept those electrons localised is the best at that charge back at the usual k-point, but its distortion reaches too far for this cell. A DX centre isn't ruled out.", "These further numbers aren't settled. A state at a charge of −1 isn't counted, since the whole cell rearranged. If it is counted, then by r²SCAN's own states, at +1 and −1, (+1/−1) lies 1.82 eV below the conduction-band bottom. With a calculated band mass of 0.64 free-electron masses, a hydrogen-like model would bind the electron at a charge of 0 by roughly 0.61 eV, though it doesn't hold for so tight an orbit.", "The remaining notes are on the crystal's structure and ground state.", "Its volume ends 8% smaller than in the measured structure from which it began, which is beyond the usual error."], "on_the_method": {"known_error": "Twenty donors' levels were 0.15 eV from measured ones on average, but the seven deeper than 0.1 eV were 0.4 off and the worst 1.4; formation energies were 0.5 eV off for Schottky and Frenkel pairs, nearly all in halides, and a like calculation of neutral oxygen vacancies was 0.8 eV off."}}, "run_times": {"this_property": ["Our DFT code, r²SCAN single point, 2 runs (20 atoms): 7 s (36 k-points) and 15 s (144 k-points) on 4 vCPUs (AMD EPYC).", "Our DFT code, HSE06 single point with band energies (20 atoms, 3×3×3 k-mesh, bands at 1 k-point): 23 s on 16 vCPUs (AMD EPYC).", "Our DFT code, r²SCAN single point with band energies (20 atoms, 75 k-points, bands at 4 k-points): 7 s on 4 vCPUs (AMD EPYC).", "Our DFT code, r²SCAN DFPT Γ-point phonons, permittivity and Born charges with their ground state (20 atoms, 36 k-points, further k-points of its own for the field's response): 20 s on 16 vCPUs (AMD EPYC).", "pydefect, finite-size charge corrections, 12 runs: 2 to 3 s each on 4 vCPUs (AMD EPYC), summing to 27 s.", "Its runs, timed or not, include those on the perfect crystal, and any on an element, but not those behind its hull of competing phases."]}}